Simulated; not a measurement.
{"material": "amorphous SiO₂/largely crystalline HfO₂ with an oxide layer of 75% Ge and 25% Sr", "family": "dipole layers between amorphous silica and largely crystalline hafnia", "design": {"dopant": "Ge", "codopant": "Sr", "share": 25}, "added_cations_1e14_per_cm2": {"Ge": 5.44, "Sr": 1.81}, "method": "Learned potentials made this structure. NEP89 quenched the two films, and PET-MAD relaxed them, and then, with every mass set to 25 u, melted the middle of the stack at 5000 K, held it at 3200 K for 4.5 ps, cooled it to 1400 K in 9 ps and then to 100 K, and relaxed it. r²SCAN at 500 eV (PAW, Γ point, dipole correction) then relaxed it for up to 12 steps, towards 0.12 eV/Å. Atoms tagged 0 stayed where the potentials put them, and those tagged 2 moved as one body. The undoped stacks' and crystalline oxides' values were calculated beforehand in the DFT code, with the same PAW files. A threshold shift is the vacuum step of a blank, which is the same stack with a layer of HfO₂, less this stack's.", "check_against_measurements": "This method missed its check: for six elements, differences between mean shifts were 0.32 V off, where 0.25 was allowed and predicting no change gives 0.44. That supports a large change's direction, and not its size. The other quantities are unchecked. No measured shift was compared for Ge. Measured with Sr alone, in other stacks: the most negative of five caps of unknown dose (Kirsch et al., Applied Physics Letters, 2008), whose shifts were 0.25 to 0.6 V in size (Sivasubramani et al., VLSI Symposium 2007).", "limits": "There is no silicon channel, gate metal or fixed charge, and the layer was put at the interface by hand. The potentials have no explicit long-range electrostatics. PET-MAD's energies favour large dipoles more than r²SCAN's do, so it probably exaggerates differences between layers. The slab's free faces can set its gap. The melt's height is fixed by an assumed volume for each oxide, which the added thickness mostly repeats.", "note": "This is one small glass. Its step scatters from glass to glass by 0.6 to 1.2 V, depending on the layer, so only the mean of many is a prediction. A state's shares are as the DFT code divides it among the atoms, and another division would give other shares.", "zero_of_the_shifts": "The blank only adds HfO₂ to HfO₂, which should shift nothing, yet its vacuum step lies 0.26 ± 0.05 V from that of the stack with no layer, for an unknown cause. So the zero of these shifts is unsure by about that much, and those from the blank were mostly more negative than the measured ones.", "threshold_shift_of_all_cells_V": {"mean": -0.5, "standard_error": 0.07, "cells": 128, "mean_from_the_stack_with_no_layer": -0.235}, "r2SCAN": {"vacuum_step_hafnia_less_silica_eV": -1.172, "slab_gap_eV": 3.996, "highest_filled_state_shares": {"O": 0.95, "Si": 0.0, "Hf": 0.04, "Ge": 0.01, "Sr": 0.0}, "lowest_empty_state_shares": {"O": 0.54, "Si": 0.02, "Hf": 0.26, "Ge": 0.15, "Sr": 0.03}, "threshold_shift_V": -0.243, "largest_force_left_eV_per_angstrom": 0.422, "dopants": {"Ge": {"effective_coordination_number": 4.24, "oxygen_bond_angstrom": 1.779, "share_of_its_oxygens_on_Si": 0.27, "share_of_its_oxygens_on_Hf": 0.55}, "Sr": {"effective_coordination_number": 5.26, "oxygen_bond_angstrom": 2.515, "share_of_its_oxygens_on_Si": 0.42, "share_of_its_oxygens_on_Hf": 0.67}}, "Si_O_Si_bridges": 44, "oxygens_on_one_Si": 8, "O_O_bonds": 0}, "structure_from_the_learned_potentials": {"cell_angstrom": [10.5, 10.5, 29.0], "elements": "O O O O O Si Si O Si Si Si O Si Si O O O Si O Si Si O O Si Si Si O O O O O Si O O O O O O O O Si O O O Si O O O O O O O O Si O O O Si Si O Si Si Si O Si O Si O O O O O Hf O O O Hf O Hf O O O O O O O Hf O O O Hf Hf O O O O Hf O O O O O O Hf Hf O Hf O Hf O O Hf O O Hf Hf O O Hf O Hf O Hf O Hf O Hf O O Hf O Hf O O Hf O O O O O O O Hf Hf O O O O O Ge O O O O Sr Ge Ge Ge O O O O Ge Sr Ge O", "tags": "1010110000001111001011010011000100110011101000010101110010110100101101102112222212121122122122212121111111122221112221122112111222121212212112111111111111111111111111", "positions_angstrom": [[2.683, 7.097, 12.056], [6.463, 9.793, 5.245], [0.872, 2.651, 13.524], [7.145, 3.904, 5.626], [7.142, 4.271, 11.948], [9.392, 0.89, 9.018], [5.062, 9.721, 6.083], [4.737, 3.018, 6.169], [2.286, 0.317, 6.163], [1.471, 7.931, 7.432], [6.609, 5.971, 8.518], [3.157, 4.156, 7.899], [3.113, 5.576, 11.848], [1.058, 4.239, 13.687], [1.077, 8.078, 9.026], [4.721, 5.375, 12.165], [5.326, 6.929, 8.144], [5.747, 4.28, 6.361], [0.122, 7.397, 13.896], [3.699, 2.698, 7.359], [0.71, 9.089, 10.251], [4.966, 3.195, 10.87], [3.79, 0.089, 5.527], [5.565, 3.952, 12.144], [8.681, 3.822, 6.194], [6.807, 9.943, 8.512], [10.378, 8.574, 11.558], [4.406, 8.938, 12.06], [4.597, 8.189, 5.973], [6.177, 4.528, 7.912], [0.676, 4.201, 8.538], [4.082, 2.079, 10.118], [8.748, 3.639, 7.814], [8.982, 10.395, 5.306], [10.289, 0.184, 14.028], [6.875, 6.054, 10.102], [1.889, 9.407, 6.874], [8.011, 6.479, 7.798], [9.716, 2.292, 9.765], [7.773, 0.675, 9.022], [2.181, 4.066, 9.229], [4.516, 2.015, 8.578], [5.417, 3.116, 13.507], [9.978, 0.842, 7.522], [9.97, 1.032, 5.906], [5.452, 10.163, 7.622], [8.366, 7.775, 5.483], [2.523, 2.638, 10.011], [2.732, 6.909, 7.179], [10.27, 10.287, 9.76], [0.962, 0.732, 5.299], [3.74, 9.235, 16.158], [4.436, 0.692, 10.843], [2.79, 8.723, 12.122], [9.45, 2.54, 5.547], [2.49, 1.681, 7.036], [8.436, 6.466, 12.278], [7.912, 9.303, 5.824], [5.419, 9.966, 11.286], [6.196, 9.384, 9.946], [9.066, 6.73, 6.538], [7.959, 5.401, 11.121], [4.341, 6.862, 6.834], [4.889, 5.607, 5.929], [9.584, 6.227, 13.444], [9.337, 5.275, 5.856], [9.701, 3.764, 9.106], [6.491, 10.352, 12.423], [0.046, 7.358, 6.868], [2.571, 5.17, 10.364], [9.158, 4.812, 10.214], [7.828, 9.237, 7.458], [9.606, 9.348, 22.215], [7.538, 3.745, 15.241], [1.485, 9.292, 19.617], [0.219, 0.598, 21.936], [6.937, 7.598, 23.306], [5.786, 2.348, 23.745], [4.347, 2.346, 22.226], [2.978, 9.34, 23.688], [9.218, 9.308, 20.104], [0.534, 5.849, 23.751], [1.14, 7.18, 18.115], [5.787, 5.852, 23.745], [6.334, 0.444, 17.861], [9.392, 2.554, 20.04], [6.938, 4.099, 23.311], [2.977, 5.843, 23.699], [3.948, 9.386, 20.147], [0.219, 4.096, 21.939], [9.603, 2.348, 22.218], [2.81, 7.679, 19.664], [2.941, 0.597, 21.74], [5.466, 4.096, 21.929], [2.978, 2.339, 23.704], [3.917, 4.189, 18.054], [9.605, 5.848, 22.214], [1.02, 4.265, 18.297], [0.534, 2.346, 23.755], [1.715, 5.839, 20.196], [7.494, 1.207, 14.52], [4.1, 2.295, 19.982], [6.908, 5.892, 19.636], [5.299, 2.261, 18.136], [0.032, 2.309, 18.406], [9.066, 3.936, 17.832], [10.495, 9.331, 18.22], [5.468, 7.594, 21.92], [4.349, 5.844, 22.225], [2.944, 7.584, 21.74], [8.225, 2.352, 23.683], [8.063, 7.6, 19.551], [8.553, 8.918, 13.684], [6.178, 7.078, 16.989], [1.686, 7.594, 23.324], [1.684, 4.093, 23.331], [8.194, 4.098, 21.726], [9.115, 7.899, 17.922], [5.293, 5.766, 18.366], [8.194, 0.602, 21.726], [6.935, 0.599, 23.309], [9.457, 5.801, 19.91], [2.689, 0.555, 19.656], [8.225, 9.349, 23.676], [2.744, 4.025, 19.655], [3.74, 0.618, 17.89], [7.682, 0.319, 19.45], [2.942, 4.086, 21.747], [0.535, 9.346, 23.752], [4.351, 9.345, 22.217], [6.348, 9.21, 15.274], [1.686, 0.594, 23.327], [6.406, 4.025, 18.057], [0.222, 7.599, 21.93], [7.856, 3.974, 19.526], [5.786, 9.348, 23.738], [8.226, 5.852, 23.678], [4.06, 7.537, 18.134], [8.196, 7.596, 21.723], [6.683, 8.962, 19.203], [4.174, 5.82, 20.103], [5.464, 0.598, 21.924], [9.329, 4.131, 15.889], [5.48, 9.048, 17.225], [1.908, 9.153, 13.416], [2.469, 4.715, 13.072], [2.302, 1.165, 15.368], [1.295, 0.722, 17.983], [10.381, 4.961, 12.815], [0.459, 5.806, 18.977], [9.249, 0.558, 18.216], [8.854, 5.874, 14.849], [5.237, 2.272, 16.126], [1.559, 2.33, 19.823], [1.985, 7.295, 15.653], [2.529, 10.467, 16.624], [7.26, 10.065, 14.002], [0.691, 1.455, 14.781], [1.094, 9.324, 16.482], [6.838, 2.185, 19.655], [10.257, 2.287, 16.073], [2.178, 9.491, 10.824], [6.367, 2.51, 14.874], [6.709, 6.878, 14.664], [10.455, 9.082, 13.278], [0.782, 4.736, 15.207]]}, "structure_after_r2SCAN": {"cell_angstrom": [10.5, 10.5, 29.0], "elements": "O O O O O Si Si O Si Si Si O Si Si O O O Si O Si Si O O Si Si Si O O O O O Si O O O O O O O O Si O O O Si O O O O O O O O Si O O O Si Si O Si Si Si O Si O Si O O O O O Hf O O O Hf O Hf O O O O O O O Hf O O O Hf Hf O O O O Hf O O O O O O Hf Hf O Hf O Hf O O Hf O O Hf Hf O O Hf O Hf O Hf O Hf O Hf O O Hf O Hf O O Hf O O O O O O O Hf Hf O O O O O Ge O O O O Sr Ge Ge Ge O O O O Ge Sr Ge O", "tags": "1010110000001111001011010011000100110011101000010101110010110100101101102112222212121122122122212121111111122221112221122112111222121212212112111111111111111111111111", "positions_angstrom": [[2.895, 7.168, 11.73], [6.463, 9.793, 5.245], [1.318, 2.544, 13.185], [7.145, 3.904, 5.626], [7.133, 4.173, 11.841], [9.388, 0.879, 9.019], [5.062, 9.721, 6.083], [4.737, 3.018, 6.169], [2.286, 0.317, 6.163], [1.471, 7.931, 7.432], [6.609, 5.971, 8.518], [3.157, 4.156, 7.899], [3.167, 5.618, 11.773], [1.133, 4.103, 13.527], [1.123, 8.079, 9.014], [4.738, 5.323, 12.192], [5.326, 6.929, 8.144], [5.747, 4.28, 6.361], [0.198, 7.149, 13.668], [3.699, 2.698, 7.359], [0.718, 9.08, 10.221], [4.902, 3.347, 10.669], [3.79, 0.089, 5.527], [5.55, 3.897, 12.012], [8.681, 3.822, 6.194], [6.807, 9.943, 8.512], [10.4, 8.407, 11.444], [4.434, 9.089, 12.095], [4.597, 8.189, 5.973], [6.177, 4.528, 7.912], [0.676, 4.201, 8.538], [4.081, 2.091, 10.101], [8.748, 3.639, 7.814], [8.982, 10.395, 5.306], [10.406, 0.16, 13.335], [6.856, 6.056, 10.101], [1.889, 9.407, 6.874], [8.011, 6.479, 7.798], [9.722, 2.283, 9.76], [7.766, 0.679, 9.022], [2.175, 4.025, 9.218], [4.516, 2.015, 8.578], [5.355, 2.823, 13.177], [9.978, 0.842, 7.522], [9.97, 1.032, 5.906], [5.452, 10.163, 7.622], [8.366, 7.775, 5.483], [2.498, 2.579, 9.977], [2.732, 6.909, 7.179], [10.237, 10.255, 9.756], [0.962, 0.732, 5.299], [3.665, 8.741, 15.745], [4.604, 0.792, 10.879], [2.85, 8.756, 12.032], [9.45, 2.54, 5.547], [2.49, 1.681, 7.036], [8.429, 6.348, 12.266], [7.912, 9.303, 5.824], [5.507, 9.991, 11.276], [6.192, 9.354, 9.916], [9.066, 6.73, 6.538], [7.938, 5.346, 11.073], [4.341, 6.862, 6.834], [4.889, 5.607, 5.929], [9.624, 6.005, 13.339], [9.337, 5.275, 5.856], [9.708, 3.748, 9.092], [6.721, 10.205, 12.32], [0.046, 7.358, 6.868], [2.558, 5.099, 10.366], [9.152, 4.814, 10.167], [7.828, 9.237, 7.458], [9.39, 8.875, 21.695], [7.346, 3.71, 14.861], [1.276, 8.867, 19.052], [0.003, 0.125, 21.415], [6.722, 7.124, 22.786], [5.571, 1.875, 23.225], [4.131, 1.873, 21.706], [2.762, 8.866, 23.168], [9.05, 8.846, 19.564], [0.318, 5.375, 23.231], [0.735, 6.757, 17.675], [5.571, 5.378, 23.225], [6.358, 0.27, 17.39], [9.13, 1.969, 19.505], [6.723, 3.626, 22.791], [2.761, 5.37, 23.179], [3.745, 8.84, 19.568], [0.004, 3.623, 21.418], [9.388, 1.875, 21.698], [2.497, 7.193, 19.142], [2.725, 0.123, 21.22], [5.251, 3.623, 21.409], [2.762, 1.865, 23.184], [3.702, 3.72, 17.597], [9.389, 5.375, 21.694], [0.808, 3.802, 17.838], [0.319, 1.872, 23.235], [1.462, 5.376, 19.716], [7.555, 1.114, 14.438], [3.87, 1.828, 19.478], [6.665, 5.491, 19.233], [5.135, 1.942, 17.723], [-0.108, 1.824, 17.894], [8.876, 3.441, 17.366], [10.253, 8.846, 17.669], [5.252, 7.121, 21.4], [4.134, 5.371, 21.705], [2.728, 7.111, 21.219], [8.01, 1.879, 23.163], [7.682, 7.274, 18.972], [8.722, 8.797, 13.832], [6.029, 6.997, 17.032], [1.471, 7.12, 22.804], [1.469, 3.62, 22.811], [7.979, 3.625, 21.206], [8.747, 7.568, 17.337], [5.024, 5.367, 17.961], [7.978, 0.129, 21.206], [6.719, 0.126, 22.788], [9.199, 5.357, 19.397], [2.536, 0.074, 19.133], [8.01, 8.876, 23.156], [2.497, 3.553, 19.168], [3.737, 0.035, 17.426], [7.648, 0.091, 19.022], [2.726, 3.613, 21.227], [0.32, 8.873, 23.232], [4.136, 8.871, 21.697], [6.366, 9.091, 15.11], [1.471, 0.121, 22.806], [6.211, 3.698, 17.58], [0.007, 7.126, 21.41], [7.64, 3.609, 19.051], [5.571, 8.875, 23.218], [8.011, 5.379, 23.158], [3.462, 6.675, 17.494], [7.981, 7.123, 21.203], [6.483, 8.84, 18.897], [3.946, 5.343, 19.64], [5.249, 0.125, 21.404], [9.242, 3.742, 15.483], [5.366, 9.026, 16.93], [1.92, 8.942, 13.34], [2.413, 4.994, 13.08], [2.359, 0.774, 14.948], [1.273, 0.345, 17.426], [10.31, 4.655, 12.726], [0.201, 5.323, 18.503], [9.156, 0.125, 17.652], [8.973, 5.663, 14.782], [5.071, 1.959, 15.717], [1.331, 1.844, 19.358], [2.025, 6.769, 15.407], [2.427, 9.982, 16.12], [7.392, 9.953, 13.934], [0.836, 1.262, 14.286], [0.96, 8.883, 15.979], [6.599, 1.883, 19.277], [10.272, 1.961, 15.555], [2.159, 9.579, 10.807], [6.287, 2.344, 14.594], [6.906, 6.741, 14.787], [10.521, 8.887, 13.157], [0.772, 4.426, 15.059]]}, "run_times": ["melt and quench of 2 cells with the learned potential PET-MAD, 64 runs (166 atoms): 2,012 to 7,295 s each on 4 vCPUs (AMD EPYC, Intel Xeon).", "r²SCAN relaxation, 128 runs (166 atoms): 103 to 1,021 s each on 16 vCPUs (AMD EPYC, Intel Xeon).", "HSE06 single point, 4 runs (166 atoms): 735 to 802 s each on 16 vCPUs (AMD EPYC, Intel Xeon)."]}